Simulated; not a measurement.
{"material": "MnSi on 4H-SiC(000-1)", "family": "contacts to silicon carbide", "design": {"semiconductor": "4H-SiC", "face": "(000-1)", "contact": "MnSi"}, "name": "MnSi on 4H-SiC(000-1)", "semiconductor": "4H-SiC", "semiconductor_face": "(000-1)", "contact": "MnSi", "contact_structure": "FeSi type", "contact_space_group": "P2_13", "spin": "collinear, started from parallel moments", "terminating_element": null, "segregated_element": null, "method": "Periodic cells of alternating semiconductor and contact, each with two interfaces and its own orientation of the contact, which takes the strain. The learned potential PET-MAD chose each cell's endings and arrangement. Our DFT code then relaxed all but the semiconductor's middle in r²SCAN (PAW, 480 eV). A barrier joins r²SCAN's Fermi level to the bulk's HSE06 band edges through the electrostatic potential in that middle, with spin–orbit coupling in the valence edge. It is the named face's, and the interface energy is the mean of that face's and the opposite one's. The interface energy is against the bulk semiconductor and the strained contact, whose strain energy is r²SCAN's, at the chemical potentials given, which are in the middle of any range that is left free, and against the pure element for any added atoms. What any stress in that crystal adds to their difference is taken out. The comparison with measurements doesn't test that strain energy. The interface energy with no reservoir has each cell at the potentials that favour it least, of those that the two crystals allow. A relaxation has settled once its forces are under 0.12 eV/Å and the next step promises under 0.03 eV, or once they are under 0.35 eV/Å and two steps have gained under 0.03 eV.", "check_against_measurements": {"summary": "This method failed its comparison with measurements on such contacts. Against 8 published barriers of cleanly laid or reacted contacts on bare 6H-SiC, it was 0.39 eV off (root mean square), and 0.18 eV too high on average. Seven more, on oxygen-covered 3C-SiC, were 0.71 eV too low. Over all 15, the difference between two contacts was 0.51 eV off, which is worse than the 0.41 eV of predicting none, and had the right sign in only 12 of 23 pairs that differ by 0.2 eV or more. Most compounds, and interface energies, are unchecked. The calculated gaps are 0.11 to 0.14 eV under the measured ones in Hara's thesis (Kyoto University). So these values are this method's, and aren't known to be a real contact's.", "properties": {}}, "notes": ["with one cell, the barrier is that of the arrangement found, and another search could give a different one", "on this polar face the barrier is rough, as the potential's slope in the semiconductor's middle is followed in a straight line to the face", "manganese's chemical potential is against its body-centred cubic crystal with parallel spins, and not the real α-Mn", "every interface is clean and at 0 K; the search lets the outer 3 to 4 Å of each crystal mix, which for a reactive metal can take up most or all of the contact, as that may be only 11 Å thick", "the search is short and can miss the lowest arrangement, and the barriers have no image lowering or band bending", "the k-mesh is shifted to leave out the zone's centre, so states at a band's very edge aren't sampled; a negative barrier means that the Fermi level lies in the band, and its size is rough", "VASP supplied the band edges' small steps from the k-mesh to the true extrema, and the spin–orbit shift", "the search could add or remove outer atoms, so the element that meets the contact needn't be the one that usually ends this face"], "electron_barrier_eV": null, "hole_barrier_eV": null, "hse06_band_gap_eV": 3.14, "interface_energy_J_per_m2": 2.27, "interface_energy_with_no_reservoir_J_per_m2": 2.35, "values_are": "means over the cells", "cells_without_a_result": 0, "barrier_standard_error_eV": null, "barrier_standard_error_is": null, "chemical_potentials_against_the_elements_eV": {"Si": -0.36, "C": -0.36, "Mn": -0.57}, "cells": [{"contact_face": "(111)", "contact_strains_percent": [-4.5, -4.5], "area_angstrom2": 32.8, "formula": "C32Mn23Si56", "electron_barrier_eV": null, "hole_barrier_eV": null, "interface_energy_J_per_m2": 2.27, "rough_electron_barrier_at_the_opposite_face_eV": null, "k_mesh": [6, 6, 1], "largest_force_eV_per_angstrom": 0.136, "relaxation_settled": true, "thickest_mixed_layer_angstrom": 0.0, "contact_atoms": 43, "contact_atoms_over_3.6_angstrom_from_the_semiconductors": 28, "structure_from_the_learned_potential": {"lattice_angstrom": [[6.152, 0.0, 0.0], [3.076, 5.327, 0.0], [-1.544, 0.882, 35.96]], "species": ["Mn", "Mn", "Mn", "Si", "Mn", "Si", "Si", "Si", "Mn", "Mn", "Mn", "Si", "Si", "Si", "Si", "C", "C", "C", "C", "Si", "Si", "Si", "Si", "C", "C", "C", "C", "Si", "Si", "Si", "Si", "C", "C", "C", "C", "Si", "Si", "Si", "Si", "C", "C", "C", "C", "Si", "Si", "Si", "Si", "C", "C", "C", "C", "Si", "Si", "Si", "Si", "C", "C", "C", "C", "Si", "Si", "Si", "Si", "C", "C", "C", "C", "Si", "Si", "Si", "Si", "C", "C", "C", "C", "Si", "Si", "Si", "Si", "Mn", "Mn", "Mn", "Si", "Mn", "Si", "Si", "Si", "Mn", "Mn", "Mn", "Si", "Mn", "Si", "Si", "Si", "Mn", "Mn", "Mn", "Si", "Mn", "Si", "Si", "Si", "Mn", "Mn", "Mn", "Si", "Mn", "Si", "Si", "Si"], "cartesian_positions_angstrom": [[5.316, 4.846, -14.648], [2.388, 2.184, -14.65], [6.153, 0.978, -14.65], [4.619, 2.672, -13.826], [7.696, 4.447, -13.598], [3.078, 0.707, -12.815], [7.093, 2.318, -12.815], [3.692, 4.992, -12.814], [5.591, 3.902, -12.056], [5.201, 1.215, -12.059], [3.066, 2.898, -12.055], [3.064, 0.084, -10.384], [3.154, 5.301, -10.386], [7.627, 2.614, -10.384], [4.616, 2.665, -10.316], [3.04, 3.528, -9.789], [4.655, 0.871, -9.786], [6.148, 3.599, -9.788], [1.539, 0.89, -9.682], [6.143, 3.576, -7.88], [3.062, 3.535, -7.88], [4.638, 0.888, -7.878], [1.538, 0.89, -7.835], [7.69, 4.441, -7.264], [3.091, 1.768, -7.254], [4.598, 4.434, -7.254], [6.153, 1.796, -7.253], [3.082, 1.775, -5.351], [4.609, 4.437, -5.351], [6.151, 1.784, -5.35], [7.69, 4.441, -5.353], [4.618, 0.888, -4.725], [6.151, 3.557, -4.725], [1.538, 0.889, -4.73], [3.074, 3.55, -4.725], [4.614, 0.888, -2.832], [6.152, 3.552, -2.832], [1.538, 0.888, -2.832], [3.076, 3.552, -2.832], [0.0, 0.0, -2.209], [7.69, 2.664, -2.209], [6.152, 5.327, -2.209], [4.614, 2.664, -2.209], [0.0, 0.0, -0.315], [7.69, 2.664, -0.315], [6.152, 5.327, -0.315], [4.614, 2.664, -0.315], [4.614, 0.888, 0.315], [6.152, 3.552, 0.315], [1.538, 0.888, 0.315], [3.076, 3.552, 0.315], [4.614, 0.888, 2.203], [6.152, 3.552, 2.203], [1.538, 0.888, 2.203], [3.076, 3.552, 2.203], [3.076, 1.776, 2.826], [4.614, 4.44, 2.826], [6.152, 1.776, 2.826], [7.69, 4.44, 2.826], [3.061, 1.777, 4.729], [4.619, 4.426, 4.729], [6.152, 1.775, 4.702], [7.698, 4.45, 4.729], [4.617, 0.918, 5.347], [6.176, 3.532, 5.346], [1.51, 0.875, 5.348], [3.075, 3.551, 5.383], [6.216, 3.516, 7.236], [4.61, 0.959, 7.236], [1.476, 0.846, 7.237], [3.075, 3.55, 7.291], [3.076, -0.002, 7.671], [9.118, 5.321, 7.924], [4.664, 2.758, 7.923], [1.595, 2.569, 7.924], [3.077, 0.001, 9.457], [8.71, 5.252, 9.863], [4.811, 3.156, 9.864], [1.865, 2.25, 9.864], [1.476, -0.002, 10.984], [6.956, 3.947, 10.986], [3.875, 1.391, 10.986], [6.155, 1.778, 11.544], [3.079, 3.551, 11.727], [7.686, 5.12, 12.773], [5.21, 4.107, 12.772], [2.488, 1.43, 12.774], [4.654, 1.907, 13.464], [0.636, 0.413, 13.466], [7.015, 3.008, 13.467], [3.076, 3.553, 14.217], [3.076, -0.0, 14.67], [1.52, 1.549, 15.323], [5.197, 0.574, 15.322], [5.585, 3.206, 15.323], [3.744, 2.19, 16.064], [7.713, 3.652, 16.065], [3.921, 4.81, 16.066], [3.076, 0.001, 16.932], [6.151, 1.775, 17.246], [4.6, 3.339, 17.907], [2.132, 2.339, 17.908], [8.646, 4.976, 17.908], [6.828, 3.938, 18.683], [1.532, 0.106, 18.683], [3.94, 1.281, 18.684], [6.151, 1.776, 19.535], [3.076, 3.551, 19.851], [7.686, 5.113, 20.499], [5.2, 4.107, 20.5], [2.491, 1.434, 20.5]]}, "structure_relaxed_in_r2scan": {"lattice_angstrom": [[6.152, 0.0, 0.0], [3.076, 5.327, 0.0], [-1.542, 0.887, 36.186]], "species": ["Mn", "Mn", "Mn", "Si", "Mn", "Si", "Si", "Si", "Mn", "Mn", "Mn", "Si", "Si", "Si", "Si", "C", "C", "C", "C", "Si", "Si", "Si", "Si", "C", "C", "C", "C", "Si", "Si", "Si", "Si", "C", "C", "C", "C", "Si", "Si", "Si", "Si", "C", "C", "C", "C", "Si", "Si", "Si", "Si", "C", "C", "C", "C", "Si", "Si", "Si", "Si", "C", "C", "C", "C", "Si", "Si", "Si", "Si", "C", "C", "C", "C", "Si", "Si", "Si", "Si", "C", "C", "C", "C", "Si", "Si", "Si", "Si", "Mn", "Mn", "Mn", "Si", "Mn", "Si", "Si", "Si", "Mn", "Mn", "Mn", "Si", "Mn", "Si", "Si", "Si", "Mn", "Mn", "Mn", "Si", "Mn", "Si", "Si", "Si", "Mn", "Mn", "Mn", "Si", "Mn", "Si", "Si", "Si"], "cartesian_positions_angstrom": [[5.317, 4.854, -14.705], [2.371, 2.176, -14.706], [6.162, 0.964, -14.708], [4.616, 2.666, -13.859], [7.692, 4.441, -13.582], [3.049, 0.729, -12.836], [7.078, 2.275, -12.839], [3.723, 4.993, -12.838], [5.616, 3.904, -12.066], [5.191, 1.183, -12.067], [3.044, 2.913, -12.065], [3.051, 0.083, -10.385], [3.16, 5.308, -10.387], [7.631, 2.601, -10.387], [4.614, 2.664, -10.333], [3.042, 3.533, -9.795], [4.648, 0.869, -9.793], [6.152, 3.591, -9.794], [1.538, 0.888, -9.668], [6.138, 3.574, -7.885], [3.065, 3.53, -7.886], [4.638, 0.889, -7.884], [1.538, 0.888, -7.826], [7.69, 4.44, -7.272], [3.093, 1.767, -7.247], [4.596, 4.43, -7.245], [6.152, 1.796, -7.248], [3.083, 1.774, -5.347], [4.609, 4.435, -5.345], [6.15, 1.783, -5.347], [7.689, 4.44, -5.36], [4.617, 0.884, -4.726], [6.154, 3.556, -4.726], [1.538, 0.889, -4.73], [3.07, 3.551, -4.726], [4.614, 0.888, -2.832], [6.152, 3.552, -2.832], [1.538, 0.888, -2.832], [3.076, 3.552, -2.832], [0.0, 0.0, -2.209], [7.69, 2.664, -2.209], [6.152, 5.327, -2.209], [4.614, 2.664, -2.209], [0.0, 0.0, -0.315], [7.69, 2.664, -0.315], [6.152, 5.327, -0.315], [4.614, 2.664, -0.315], [4.614, 0.888, 0.315], [6.152, 3.552, 0.315], [1.538, 0.888, 0.315], [3.076, 3.552, 0.315], [4.614, 0.888, 2.203], [6.152, 3.552, 2.203], [1.538, 0.888, 2.203], [3.076, 3.552, 2.203], [3.076, 1.776, 2.826], [4.614, 4.44, 2.826], [6.152, 1.776, 2.826], [7.69, 4.44, 2.826], [3.061, 1.776, 4.733], [4.62, 4.426, 4.733], [6.151, 1.776, 4.702], [7.697, 4.451, 4.733], [4.618, 0.92, 5.339], [6.177, 3.531, 5.34], [1.507, 0.875, 5.339], [3.075, 3.551, 5.371], [6.21, 3.516, 7.232], [4.613, 0.955, 7.232], [1.478, 0.853, 7.232], [3.075, 3.551, 7.288], [3.075, -0.001, 7.66], [9.124, 5.322, 7.923], [4.66, 2.754, 7.923], [1.593, 2.576, 7.923], [3.076, -0.001, 9.438], [8.726, 5.267, 9.873], [4.812, 3.129, 9.873], [1.84, 2.26, 9.873], [1.507, 0.021, 11.018], [6.919, 3.959, 11.017], [3.877, 1.349, 11.018], [6.151, 1.776, 11.57], [3.076, 3.552, 11.793], [7.698, 5.116, 12.807], [5.196, 4.094, 12.806], [2.486, 1.444, 12.807], [4.643, 1.872, 13.558], [0.671, 0.421, 13.559], [6.989, 3.033, 13.558], [3.076, 3.551, 14.32], [3.075, -0.0, 14.747], [1.516, 1.567, 15.419], [5.213, 0.568, 15.418], [5.576, 3.192, 15.419], [3.751, 2.192, 16.186], [7.713, 3.647, 16.186], [3.916, 4.815, 16.186], [3.076, -0.001, 17.033], [6.151, 1.775, 17.384], [4.602, 3.341, 18.041], [2.131, 2.335, 18.04], [8.646, 4.977, 18.04], [6.84, 3.96, 18.827], [1.547, 0.087, 18.826], [3.915, 1.279, 18.826], [6.151, 1.775, 19.664], [3.076, 3.551, 20.009], [7.699, 5.117, 20.666], [5.195, 4.093, 20.665], [2.483, 1.445, 20.664]]}}], "notes_on_the_results": {"why_null": "Values of electron_barrier_eV, hole_barrier_eV, barrier_standard_error_eV, barrier_standard_error_is and rough_electron_barrier_at_the_opposite_face_eV that aren't known to be sound are left out.", "notes": ["the search could add or remove atoms at the chemical potentials given, as if from a reservoir, and the interface energy includes what that gained; had the two crystals been their only source, with pure elements left over, the same cells would give 2.35 J/m², or less if those elements reacted in turn", "the learned potential has no spin; in r²SCAN the moments were started parallel, and some may have turned over; no other start was tried, though another order may lie lower, and the real crystal may be antiferromagnetic or nonmagnetic"]}, "run_times": ["structure search with the learned potential PET-MAD (111 atoms): 649 s on 16 vCPUs (AMD EPYC).", "r²SCAN relaxation in our DFT code (111 atoms): 1,156 s on 16 vCPUs (Intel Xeon).", "r²SCAN single point in our DFT code (111 atoms): 4,570 s on 16 vCPUs (AMD EPYC).", "r²SCAN relaxation of the bulk contact, strained and unstrained, in our DFT code (8 atoms): 106 s on 4 vCPUs (AMD EPYC)."]}